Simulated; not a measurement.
{"formula": "TiCrAlC", "space_group": "P6_3mc", "property": "magnetic ground state among collinear orders", "method": {"name": "r²SCAN", "program": "dft", "known_error": "On metals of V to Ni other than oxides and halides in our tests, it told rightly whether a magnet has a net moment or is an antiferromagnet in 82 of 96, made strong magnets' net moments 14% too large on average, and gave moments to 13 of 22 that have no magnetic order. Its competing phases and elements may have used any of our builds. Put on one zero, their energies agreed within 0.13 meV per atom in nine of ten, but about one magnetic run in fifty ended in another state."}, "notes": ["The moments are spins alone, and a site's is that within a sphere whose radius is about 0.4 of its atom's shortest bond.", "r²SCAN puts the magnetic metals Cr, Fe and Co too low in energy beside many of their compounds, so one that has been made can seem unstable, most of all where that element is among its competing phases.", "Plain r²SCAN's moments in the antiferromagnetic metals that we tested were about right where the measured ones are large, but 1 to 2 μB too high where those are about 2 μB or less. Plain r²SCAN also gives moments, small or large, to many metals that have no magnetic order."], "caution": "Some of these results are doubtful; see the notes after them.", "values": {"magnetic_order": "antiferromagnetic", "kind_of_order_is_decided_in_this_method": true, "net_moment_μB_per_formula_unit": 0.0, "site_moments_μB": {"Cr": [1.3, -1.3], "C": [0.04, -0.04]}, "list_of_orders": [{"order": "the ground state's order (spins opposed in 2/3 of the Cr–Cr pairs at 2.94 Å, 1/3 at 5.10 Å and 2/3 at 6.83 Å)", "energy_meV_per_magnetic_atom": -7.5}, {"order": "spins opposed in 2/3 of the Cr–Cr pairs at 2.94 Å, 1/3 at 5.10 Å and half at 6.83 Å", "energy_meV_per_magnetic_atom": -6.9}, {"order": "spins opposed in 2/3 of the Cr–Cr pairs at 2.94 Å, 1/3 at 5.10 Å and 1/3 at 6.83 Å", "energy_meV_per_magnetic_atom": -5.8}, {"order": "spins opposed in 2/3 of the Cr–Cr pairs at 2.94 Å, 2/3 at 5.10 Å and 1/3 at 6.83 Å", "energy_meV_per_magnetic_atom": -5.2}, {"order": "parallel spins", "energy_meV_per_magnetic_atom": 0}]}, "structure": {"cell": {"a": 2.954, "c": 13.215}, "sites": [["Ti", "2b", "1/3", "2/3", 0], ["Cr", "2b", "1/3", "2/3", 0.331], ["Al", "2b", "1/3", "2/3", 0.6731], ["C", "2a", 0, 0, 0.409]], "relaxed_in": "r²SCAN", "starting_structure": "a calculated one from the Open Quantum Materials Database"}, "ground_state": {"method": "r²SCAN", "program": "dft", "energy_above_hull_meV_per_atom": 159}, "notes_on_the_results": {"notes": ["By their coarse meshes of k-points, the list's energies can be several meV off.", "Spins are opposed in 2/3 of the Cr–Cr pairs at 2.95 Å.", "This is the lowest state found from 16 collinear starts. The list's distances and energies, per Cr, are from rougher runs with fewer k-points, on the structure relaxed from parallel spins. With the two compared states relaxed and with the full k-points, this state lies 16.4 meV per Cr below parallel spins. The list leaves out further states, from −5.0 up.", "By our own fit to the orders' energies, the Cr–Cr pairs at 2.94 Å favour opposed spins, yet this order has 1/3 of them parallel. So a non-collinear order, which this search leaves out, is likely to be lower.", "In its magnetic order, a distortion strains the crystal by up to 0.3%, which is averaged out in the structure that is given."]}}